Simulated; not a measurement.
{"formula": "AcBiOSe2", "space_group": "P4/nmm", "property": "orbital make-up of the electronic states", "method": {"name": "r²SCAN+rVV10, with Löwdin's projections of the states", "program": "our DFT code", "known_error": "In our tests on 61 crystals, our DFT code and VASP agreed within 0.05 eV on a centre and 1 point on a share nine times in ten, but another choice of orbitals often changes a share by 10 to 60% of itself, and typically moves a centre by 0.1 eV, or by 0.3 for an early metal's d and 0.7 for a metal's p."}, "notes": ["Our DFT code projects the states on free atoms' orbitals, made orthogonal by Löwdin's method, and our own script averages over energy, so counts and shares are approximate.", "A shell's centre is the mean energy of the middle 80% of its filled states, over all its element's atoms, and its marks are the means around their 10% and 90% points. Its count includes its share of the bonds, so a formally empty shell has one too.", "What a shell has below the lowest energy that is counted, as in the 2s bands of N, O and F, is left out, so its count can be short.", "Energies are from the valence-band top, and states are counted down to −12 eV, or −17 for Bi 6s. A shell may have gaps between its marks, so its centre is a mean and needn't be a level. Weight in a distant band can pull a mark far out, and the centre too.", "The shares of the highest filled and the lowest empty state are means over any states that are degenerate with them. Those within 0.3 eV can differ, since a flatter band nearby can outweigh that state.", "The rest of the states lies in shells that aren't named, such as most elements' outer s, or in no orbital, as between the atoms. Most metals' empty p shells aren't projected on, so their neighbours' counts and shares take in part of that weight.", "The d shell of Ac is wide enough to take in part of the neighbours' states, so its weight in the filled states can be too high.", "The f shell of Ac is empty in the free atom, so its count is mixed in from other states, and its weight in the filled states depends much on the projection.", "These states are calculated without spin–orbit coupling, which would split Bi 6p and Se 4p, and could mix or swap the make-up of the band edges.", "The remaining notes are on the crystal's structure and ground state.", "The ground state's two gaps alone don't show whether spin–orbit coupling has inverted the bands.", "Without spin–orbit coupling, the gap in r²SCAN+rVV10 of a compound of Pb, Bi or Po can be far wider than the real one, as it is in PbTe and Bi₂Te₃.", "With spin–orbit coupling a gap in r²SCAN+rVV10 is usually too narrow, unless the bands are inverted, so it needn't be nearer the real one than the gap without."], "structure": {"origin_choice": 2, "cell": {"a": 4.199, "c": 14.741}, "sites": [["Bi", "2c", 0.25, 0.25, 0.3719], ["Ac", "2c", 0.25, 0.25, 0.912], ["O", "2a", 0.75, 0.25, 0], ["Se", "2c", 0.25, 0.25, 0.1942], ["Se", "2c", 0.25, 0.25, 0.6032]], "relaxed_in": "r²SCAN+rVV10", "starting_structure": "a calculated one from the Alexandria database"}, "values": {"filled_shells": {"Bi 6s": {"electrons_per_atom": 1.9, "centre_eV": -10.33, "lower_mark_eV": -13.3, "upper_mark_eV": -4.5}, "Bi 6p": {"electrons_per_atom": 2.1, "centre_eV": -3.04, "lower_mark_eV": -5.4, "upper_mark_eV": -1.4}, "Ac 6d": {"electrons_per_atom": 1.2, "centre_eV": -2.22, "lower_mark_eV": -4.3, "upper_mark_eV": -1.1}, "Ac 5f": {"electrons_per_atom": 0.4, "centre_eV": -1.63, "lower_mark_eV": -4.6, "upper_mark_eV": -0.5}, "O 2p": {"electrons_per_atom": 4.6, "centre_eV": -1.85, "lower_mark_eV": -2.8, "upper_mark_eV": -0.8}, "Se 4p": {"electrons_per_atom": 4.5, "centre_eV": -1.66, "lower_mark_eV": -3.8, "upper_mark_eV": -0.4}}, "shares_within_0.3_eV_of_the_valence_band_top_percent": {"Se 4p": 74, "O 2p": 14, "Bi 6s": 4, "Ac 5f": 2, "Bi 6p": 2, "Ac 6d": 1, "the rest": 3}, "shares_within_0.3_eV_of_the_conduction_band_bottom_percent": {"Bi 6p": 66, "Se 4p": 15, "O 2p": 1, "Ac 6d": 1, "Bi 6s": 1, "Ac 5f": 1, "the rest": 15}, "shares_of_the_highest_filled_state_percent": {"Se 4p": 74, "O 2p": 21, "Ac 5f": 1, "Ac 6d": 1, "the rest": 3}, "shares_of_the_lowest_empty_state_percent": {"Bi 6p": 67, "Se 4p": 11, "O 2p": 2, "Ac 6d": 1, "Ac 5f": 1, "the rest": 19}}, "ground_state": {"method": "r²SCAN+rVV10", "program": "our DFT code", "energy_above_hull_meV_per_atom": 0, "magnetic_order": "none"}, "run_times": {"this_property": ["Our DFT code, r²SCAN+rVV10 single point with density of states (10 atoms, 147 k-points, 676-point k-mesh for the density of states): 31 s on 16 vCPUs (Intel Xeon)."]}}